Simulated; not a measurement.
{"formula": "CuInSiS4", "space_group": "I-4", "property": "effective masses", "method": {"name": "r²SCAN without spin–orbit coupling or phonons, as the bare bands' conductivity masses, averaged over each edge's carriers at 300 K", "program": "The DFT code and BoltzTraP2 26.3.1", "known_error": "In our tests against HSE06 with spin–orbit coupling, r²SCAN's mean masses were 8% off for the electrons of 12 semiconductors and 13% off for the holes of nine, which were mostly too light."}, "notes": ["A carrier's mass is the harmonic mean over directions.", "The distance to the next band is the least at one k-point, among the states within 0.1 eV of the edge.", "Coordinates of k are in the reciprocal axes of the conventional cell.", "The remaining notes are on the crystal's structure and ground state.", "r²SCAN puts Cu's and Ag's filled d levels too high, so such a compound's gap is typically 0.6 to 1.1 eV too narrow, and can close."], "structure": {"cell": {"a": 5.597, "c": 9.74}, "sites": [["Cu", "2a", 0, 0, 0], ["In", "2b", 0, 0, 0.5], ["Si", "2c", 0, 0.5, 0.25], ["S", "8g", 0.2167, 0.2547, 0.1375]], "relaxed_in": "r²SCAN", "starting_structure": "a calculated one, made by putting other elements into a structure from the Materials Project or the Crystallography Open Database and relaxing it with the learned potential PET-OMat"}, "values": {"electron_mass_mₑ": 0.31, "electron_masses_by_direction_mₑ": {"in the ab plane": 0.27, "along c": 0.47}, "electron_density_of_states_mass_mₑ": 0.31, "effective_density_of_conduction_states_at_300_K_per_cm3": 4.3e+18, "conduction_bottom_at": "Γ", "distance_to_the_next_conduction_band_eV": 1.11, "hole_mass_mₑ": 1.9, "hole_masses_by_direction_mₑ": {"in the ab plane": 2.2, "along c": 1.6}, "hole_density_of_states_mass_mₑ": 4.2, "effective_density_of_valence_states_at_300_K_per_cm3": 2.1e+20, "valence_top_at": "zone-boundary point k = (0.5, 0.5, 0)", "distance_to_the_next_valence_band_eV": 0.0}, "ground_state": {"method": "r²SCAN", "program": "dft", "energy_above_hull_meV_per_atom": 0, "magnetic_order": "none"}, "run_times": {"this_property": ["r²SCAN single point with band energies, 2 runs (7 atoms, 4×4×4 k-mesh): 7 s (bands at 49 k-points) and 10 s (bands at 67 k-points) on 4 vCPUs (AMD EPYC).", "r²SCAN single point with band energies, 4 runs (7 atoms, 4×4×4 k-mesh): from 8 s (bands at 260 k-points) to 13 s (bands at 320 k-points) on 16 vCPUs (AMD EPYC), summing to 45 s.", "BoltzTraP2, band interpolation and Boltzmann transport (7 atoms, 4 bands, 636 irreducible k-points): 28 s on 4 vCPUs (Intel Xeon).", "Together these used 15 vCPU-minutes."]}}